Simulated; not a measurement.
{"formula": "CsTiSe2", "space_group": "C2/c", "property": "magnetic ground state among collinear orders", "method": {"name": "r²SCAN+rVV10", "program": "dft", "known_error": "On insulators without a U in our tests, it told rightly whether a magnet has a net moment or is an antiferromagnet in 124 of 135, missed measured ordered moments by 0.4 μB on average, and gave an order to 9 of 22 that really have none. Its competing phases and elements may have used any of our builds. Put on one zero, their energies agreed within 0.13 meV per atom in nine of ten, but about one magnetic run in fifty ended in another state."}, "notes": ["The moments are spins alone, and a site's is that within a sphere whose radius is about 0.4 of its atom's shortest bond.", "Without a U, the gap in r²SCAN+rVV10 of a compound with moments on an open d shell can be several times too narrow."], "caution": "Some of these results are doubtful; see the notes after them.", "structure": {"cell": {"a": 7.704, "b": 12.7, "c": 6.104, "beta": 112.9}, "sites": [["Cs", "4e", 0, 0.1485, 0.25], ["Ti", "4e", 0, 0.5033, 0.25], ["Se", "8f", 0.1954, 0.395, 0.1026]], "relaxed_in": "r²SCAN+rVV10", "starting_structure": "a calculated one from the Open Quantum Materials Database"}, "values": {"magnetic_order": "antiferromagnetic", "kind_of_order_is_decided_in_this_method": false, "net_moment_μB_per_formula_unit": 0.0, "site_moments_μB": {"Ti": [0.79, -0.79], "Se": [0.04, -0.04]}, "list_of_orders": [{"order": "the ground state's order (spins opposed in none of the Ti–Ti pairs at 3.05 Å, all at 7.10 Å and half at 7.37 Å)", "energy_meV_per_magnetic_atom": -0.4}, {"order": "parallel spins", "energy_meV_per_magnetic_atom": 0}, {"order": "spins opposed in none of the Ti–Ti pairs at 3.05 Å, none at 7.10 Å and all at 7.37 Å", "energy_meV_per_magnetic_atom": 0.3}, {"order": "spins opposed in half of the Ti–Ti pairs at 3.05 Å, all at 7.10 Å and 1/4 at 7.37 Å (0.5 μB on Ti)", "energy_meV_per_magnetic_atom": 168}, {"order": "spins opposed in all of the Ti–Ti pairs at 3.05 Å, all at 7.10 Å and all at 7.37 Å (0.2 μB on Ti)", "energy_meV_per_magnetic_atom": 248}]}, "ground_state": {"method": "r²SCAN+rVV10", "program": "dft", "energy_above_hull_meV_per_atom": 12}, "notes_on_the_results": {"notes": ["By their coarse meshes of k-points, the list's energies can be several meV off.", "The magnetic order is undecided, since the lowest states are too close to rank with confidence. One of them has a net moment of 1.0 μB per formula unit, and the values are for another. Spins are parallel out to 6.10 Å, and opposed in all of the Ti–Ti pairs at 7.10 Å and in half at 7.37 Å. The spins form alternating (110) layers, 6.2 Å apart.", "This is the lowest state found from 12 collinear starts. The list's distances and energies, per Ti, are from rougher runs with fewer k-points, on the structure relaxed from parallel spins. With the full k-points, and relaxed only where that promised a gain, this state lies 0.4 meV per Ti below parallel spins. Relaxing this order promised next to no gain, so its structure is the one to which the parallel start relaxed. The list leaves out further states, from +169 up. In the list, the states at +168 and +248 are metals."]}}